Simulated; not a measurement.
{"formula": "SrCd2MnF8", "space_group": "I-4", "property": "magnetic ordering temperature, exchange couplings and magnons", "method": {"name": "r²SCAN+U (U = 1.7 eV on Mn) fit to collinear orders' energies, with a classical Monte Carlo", "program": "The DFT code and UppASD 6.0.2", "known_error": "On oxides and fluorides with a U it was mostly too low, and came within a quarter of the measured ordering temperature for 7 of 9 in our first test but only 1 of 11 in a second, where it gave 0.1 to 2 times the measured one, and it was far too high for a ferromagnetic iodide."}, "notes": ["These values belong to the calculated collinear order, which may well not be the real one, and another order would have others.", "The couplings are from the energies of collinear orders, with the relaxed crystal held. 6 runs were made, in cells of up to 24 atoms. The k-meshes have 32 to 36 points.", "The model leaves out anisotropy, which can hold a collinear order against a small gain.", "The Curie–Weiss temperature is much rougher than an ordering temperature, and can have the wrong sign where couplings compete.", "A coupling's neighbours are the number of such pairs that an atom of its first site has, on average.", "With the same couplings, quantum spins S would have mean-field and Curie–Weiss temperatures (S + 1)/S times as large as these classical ones.", "With a U the couplings and magnons may still be too strong. Classical spins order too low, which can hide that in the temperature.", "The remaining notes are on the crystal's structure and ground state.", "In our tests on five chlorides and bromides, the gap in r²SCAN with a U was up to 1.5 eV too narrow. We have tested no fluoride, whose gap may be several eV too narrow.", "r²SCAN+U can choose the wrong magnetic order, or give one to a crystal that really has none."], "caution": "Some of these results are doubtful; see the notes after them.", "values": {"curie_temperature_K": null, "mean_field_temperature_K": null, "curie_weiss_temperature_K": -0.85, "model_keeps_the_order": false, "magnon_bandwidth_meV": null, "mean_spins_with_what_they_induce_μB": {"Mn": 5.0}, "chief_couplings": [{"pair": "Mn–Mn", "distance_Å": 5.47, "neighbours": 4, "J_meV": -0.06}, {"pair": "Mn–Mn", "distance_Å": 6.71, "neighbours": 8, "J_meV": 0.01}, {"pair": "Mn–Mn", "distance_Å": 7.74, "neighbours": 4, "J_meV": -0.01}]}, "structure": {"cell": {"a": 5.472, "c": 10.961}, "sites": [["Sr", "2a", 0, 0, 0], ["Cd", "2b", 0, 0, 0.5], ["Cd", "2c", 0, 0.5, 0.25], ["Mn", "2d", 0, 0.5, 0.75], ["F", "8g", 0.2117, 0.2609, 0.3818], ["F", "8g", 0.2237, 0.7229, 0.8593]], "relaxed_in": "r²SCAN+U (U = 1.7 eV on Mn)", "starting_structure": "a calculated one from the Alexandria database"}, "ground_state": {"method": "r²SCAN+U", "program": "dft", "energy_above_hull_meV_per_atom": 31, "magnetic_order": "ferromagnetic", "kind_of_order_is_decided_in_this_method": false}, "notes_on_the_results": {"notes": ["They are fitted to E = −Σ J e·e over pairs of unit vectors, so a positive J favours parallel spins. There are 3 couplings, out to 7.7 Å, which take in those of longer bonds. They have as many terms as there are energies, so nothing tests the fit. One of the orders lies 0.22 meV per spin below the calculated order.", "All of one atom's couplings add up to: Mn −0.22 meV.", "Cooled in UppASD, the model ends in a spiral or canted state, 0.22 meV per spin below this order. In that state the Mn–Mn pairs at 5.47 Å that are parallel in this order have a mean cosine of −1.00, and the Mn–Mn pairs at 6.71 Å that are parallel in this order have a mean cosine of 0.00.", "In a classical Monte Carlo (UppASD) the cooled state orders at 0.33 K, against 0.83 K in mean field. Since that state isn't the collinear order that was calculated, neither of its temperatures is given as a value. In one direction its order has next to no stiffness, since its layers or chains are hardly coupled or since couplings cancel, and a lone layer or chain of such spins never quite orders. So the Monte Carlo's figure is only an estimate: the temperature at which the order spreads across the finite sample that was simulated, or across one of its layers. Whether and where the real crystal orders would depend on its anisotropy and on quantum fluctuations, which are left out.", "The remaining notes are on the crystal's structure and ground state.", "The magnetic order is undecided, since the lowest states are too close to rank with confidence.", "The gap depends on the order: in r²SCAN+U and on the same k-points, another state, with opposed spins and no net moment, has a gap that is 0.17 eV wider."]}, "run_times": {"this_property": ["r²SCAN+U single point, 4 runs (24 atoms, spin-polarised): from 14 s to 22 s (both of those: 36 k-points) on 16 vCPUs (Intel Xeon), summing to 74 s.", "r²SCAN+U single point, 2 runs (24 atoms, 36 k-points, spin-polarised): 30 to 39 s each on 4 vCPUs (Intel Xeon).", "UppASD, classical Heisenberg Monte Carlo temperature scan with the model's ground state (1 spin and 8 couplings per cell, supercells of some thousands of spins): 3.1 min on 16 vCPUs (AMD EPYC).", "Together these used 73 vCPU-minutes."]}}